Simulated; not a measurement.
{"formula": "CdTe", "space_group": "F-43m", "property": "Bader charges", "method": {"name": "r²SCAN+rVV10, with Bader's analysis of the density", "program": "our DFT code", "known_error": "In our tests on over 100 crystals, our DFT code's and VASP's mean charges of an element differed by 0.01 e in the median, and by about 0.3 e at most, in perchlorates, where our DFT code's match a calculation with all the electrons."}, "notes": ["A Bader charge is not an oxidation state: in a salt it's usually smaller, and in an alloy it also counts how the atoms share the space.", "Our own script averages the atoms' charges, and gives any maximum of the density on a bond between two like atoms of a non-metal or metalloid to those atoms.", "The values leave out spin–orbit coupling.", "The remaining notes are on the crystal's structure and ground state.", "Without spin–orbit coupling, a narrow gap in r²SCAN+rVV10 of a compound of Sb, Te, Hg or Tl can be too wide as well as too narrow.", "With spin–orbit coupling a gap in r²SCAN+rVV10 is usually too narrow, so it needn't be nearer the real one than the gap without."], "structure": {"cell": {"a": 6.52}, "sites": [["Cd", "4a", 0, 0, 0], ["Te", "4c", 0.25, 0.25, 0.25]], "relaxed_in": "r²SCAN+rVV10", "starting_structure": "a measured one from the Crystallography Open Database"}, "values": {"mean_charges_e": {"Cd": 0.61, "Te": -0.61}, "mean_basin_volumes_Å3": {"Cd": 24.6, "Te": 44.7}}, "ground_state": {"method": "r²SCAN+rVV10", "program": "our DFT code", "energy_above_hull_meV_per_atom": 0, "magnetic_order": "none"}, "run_times": {"this_property": ["Our DFT code, r²SCAN+rVV10 single point with Bader charges (2 atoms, 8×8×8 k-mesh): 3 s on 4 vCPUs (AMD EPYC)."]}}